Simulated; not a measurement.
{"formula": "Cu2AuZn2", "space_group": "C2/m", "property": "optical response and colour of a metal", "method": {"name": "r²SCAN", "program": "dft", "known_error": "In our tests on 21 metals, its reflectance near 633 nm missed the measured one by 4 percentage points in the median, but by 19 to 28 in copper, TiN and AuAl₂, and in an earlier test by 38 in VN."}, "notes": ["The spectrum is that of independent particles, without local fields or spin–orbit coupling. The free electrons' damping isn't calculated, but taken as 0.1 eV. The transitions between bands are smeared by 0.1 eV, and their lifetimes, which would smooth peaks and dips, are left out.", "A reflectance is a flat surface's at normal incidence, and the colour is that of its mirror reflection in daylight. They and ε are means over polarisations. The film is free-standing and has that mean ε, and the sunlight is AM1.5G. The sphere is far smaller than the wavelength, and a value for a range is a mean over photon energy.", "r²SCAN puts the filled d bands of Cu and Au too high, so any transitions from them begin too low, in a true metal by some tenths of an eV.", "The lowest plasmon is taken as the first energy at which ε₁ rises through zero with an ε₂ under 2, or under 5 if that zero is sharp."], "structure": {"cell": {"a": 8.276, "b": 3.704, "c": 5.962, "beta": 132.07}, "sites": [["Cu", "4i", 0.1954, 0, 0.5954], ["Au", "2a", 0, 0, 0], ["Zn", "4i", 0.4109, 0, 0.2199]], "relaxed_in": "r²SCAN", "starting_structure": "a calculated one from the Alexandria database"}, "values": {"unscreened_plasma_energy_of_free_electrons_eV": 8.43, "least_unscreened_plasma_energy_over_polarisations_eV": 7.36, "polarisation_of_plasmon_and_onset": "in the direction in which the crystal conducts best", "lowest_plasmon_eV": null, "interband_onset_eV": null, "reflectance_percent": {"450 nm": 54, "550 nm": 67, "633 nm": 87, "650 nm": 88}, "permittivity_at_633_nm": {"ε1": -16, "ε2": 5.1}, "interband_ε2": {"0.5 eV": 67, "0.75 eV": 31, "1 eV": 31, "1.25 eV": 23, "1.5 eV": 9.8, "2 eV": 4.1, "3 eV": 10, "5 eV": 5.1}, "plasmonic_quality_−ε1/ε2_at_633_nm": 3.2, "colour_CIELAB": {"L*": 87, "a*": 11, "b*": 14, "C*": 18}, "sunlight_absorbed_by_an_opaque_piece_percent": 20, "daylight_through_a_10_nm_film_percent": 45, "width_of_hyperbolic_range_eV": 0.0, "absorption_of_a_small_sphere_in_water_um2_per_um3": {"400 to 700 nm": 22, "700 to 1350 nm": 1.3}, "mean_interband_ε2_from_800_to_2500_nm": 29}, "ground_state": {"method": "r²SCAN", "program": "dft", "energy_above_hull_meV_per_atom": 8, "magnetic_order": "none"}, "notes_on_the_results": {"notes": ["The free electrons' plasma energy is 8.43 eV (9.4 at 14° from a, 8.4 along b and 7.4 at 56° from c). The plasmon is given for light polarised in the direction in which the crystal conducts best. That polarisation's ε₁ first rises through zero at 10.46 eV, but with an ε₂ of 2.1 that is too damped to count as a plasmon. With such a loss a zero counts only if its width is under a fifth of its energy, and this one's width is more than that energy. That polarisation has no plasmon up to 21 eV.", "Up to 8 eV, the mean ε₂ of the transitions between bands has a local peak of 11 at 2.8 eV. For light polarised in the direction in which the crystal conducts best, the ε₂ of the transitions between bands is already over 1 at 0.3 eV, the lowest energy that is looked at, so no onset is given.", "At 633 nm, depending on the polarisation, the reflectance runs from 83 to 90%, a contrast of 6 points by the unrounded values.", "Between 0.5 and 5 eV, a small sphere of it in water absorbs with its most prominent peak at 2.38 eV, where its cross-section for each volume is 33 μm² per μm³ and ε is −5.8 + 5.7i for the polarisation that absorbs most. By 5 eV that cross-section has risen further, to 102. The sphere's plasmon needs ε₁ near −3.5 and a small ε₂."]}, "run_times": {"this_property": ["r²SCAN single point with independent-particle optics (5 atoms, 864 k-points, 432-point k-mesh for the optics, 64 bands, k·p interpolation between the k-points): 87 s on 4 vCPUs (AMD EPYC)."]}}